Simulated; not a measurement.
{"material": "amorphous Ta₀.₇Ti₀.₃O₂.₃₅ on monolayer MoS₂", "family": "amorphous insulators on monolayer channels", "design": {"channel": "MoS2", "host": "Ta", "guest": "Ti", "share": 0.3, "nitrogen": 0}, "what": "one periodic stack of amorphous Ta₀.₇Ti₀.₃O₂.₃₅ and monolayer MoS₂, with two interfaces", "formula": "Mo12Ta24Ti10H8O84S24", "method": "A stack is periodic, with one perfect trigonal prismatic sheet of 12 formula units between the two faces of a film of the insulator. The film was melted and quenched alone by the learned potential PET-MAD, with every mass set to 25 u, and four hydrogens on each face, which extra anions balance (two H₂O in an oxide). Restraints kept it within 21 Å, the anions apart, and each hydrogen on an anion near its face. That potential, with D3's dispersion, laid the sheet on the film and set the stack's height. Then r²SCAN+rVV10 relaxed its atoms for up to about eight steps at Γ, and r²SCAN at one other k-point lined up the sheet and the film's middle by the potentials at their atoms. The insulator's edges are medians over 6 cells of the glass alone, which PET-MAD quenched and r²SCAN relaxed. They are from PBE0 with 1/ε∞ of exact exchange, in one snapshot of PET-MAD's zero-point and 300 K vibrations. The sheet is cut from the 2H crystal, as r²SCAN+rVV10 relaxes that. Its edges are the free sheet's in HSE06, each moved as spin–orbit coupling moves r²SCAN's. The code is our DFT code, but for the crystal, the spin–orbit shifts and the glass's ε∞, which are VASP's.", "check_against_measurements": {"summary": "This method failed its check, against 20 barriers for holes by photoemission on MoS₂ and WS₂ of one or more layers. A change of insulator was 1.31 eV off (root mean square), where 0.5 was allowed and predicting no change gives 1.28. The values were 1.0 eV off, and the worst, one each of TiO₂ and ZnO, 2.5 eV. Three changes of channel on silica were 0.95 eV off, against 0.57. Six conduction edges by internal photoemission were from 0.4 eV too low to 1.4 eV too high. These figures are from before hydrogen was tethered to the anions in the melt. The channel's gap, which the barrier for electrons subtracts, is unchecked, as are the density, the permittivity and the bonds.", "properties": {}}, "caveats": ["The barriers rest on the dipoles of the film's faces, which the potential and the assumed amount of hydrogen set, and the standard errors leave that out. The potential feels no long-range field, and nothing keeps a film unpolarised. So a stack's barriers are for the film's middle, between faces whose own can differ by 2 eV. An insulator that is grown on a sheet may meet it quite differently, and its screening of the sheet's gap isn't included.", "A stack has a gap if r²SCAN gives it over 0.3 eV at its one k-point. The others are averaged in, and the mean is unsound if they are the majority.", "By our own rule, a cell is partly crystallised if its cations' strongest Bragg peak is over half a perfect crystal's. Glassy ones have 0.15 to 0.4 of it, and some lie between.", "The hybrid's gaps of these glasses can miss those of real films by about 2 eV either way. Silica's is 9.9 eV against a measured 8.9 (Afanas'ev and Stesmans, 2000).", "The quick quench leaves defects in some films, such as molecules of water, or silicon with under four anions."], "this_stack": {"electron_barrier_ev": 1.285, "hole_barrier_ev": 1.825, "r2scan_gap_at_one_k_point_ev": 2.12}, "mean_of_all_stacks": {"electron_barrier_ev": 0.908, "hole_barrier_ev": 2.202, "percent_with_a_gap": 100.0}, "partly_crystallised": false, "strongest_bragg_peak_of_the_cations": 0.286, "closest_pair_across_without_hydrogen": {"atoms": "S–O", "angstrom": 2.97}, "hydrogens_on_no_anion": 0, "quench_ps": 14.4, "structure_from_learned_potential": {"lattice_angstrom": [[11.0, 0.0, 0.0], [-5.5, 9.526, 0.0], [0.0, 0.0, 25.754]], "sites_fractional": [["Mo", 0.1702, 0.6727, 0.0675], ["S", 0.8376, 0.3399, 0.007], ["S", 0.8375, 0.3415, 0.1276], ["Mo", 0.3364, 0.0063, 0.0681], ["S", 0.004, 0.6738, 0.0068], ["S", 0.0015, 0.6717, 0.127], ["Mo", 0.1703, 0.1745, 0.0676], ["S", 0.8364, 0.8404, 0.007], ["S", 0.8358, 0.8394, 0.1275], ["Mo", 0.3369, 0.5061, 0.0672], ["S", 0.0043, 0.1743, 0.0071], ["S", 0.0044, 0.1748, 0.1281], ["Mo", 0.5039, 0.8395, 0.0675], ["S", 0.1706, 0.5068, 0.007], ["S", 0.1707, 0.5066, 0.1277], ["Mo", 0.5023, 0.3398, 0.0675], ["S", 0.1707, 0.0074, 0.0075], ["S", 0.169, 0.0073, 0.1277], ["Mo", 0.6692, 0.6725, 0.067], ["S", 0.3365, 0.3397, 0.007], ["S", 0.3366, 0.3405, 0.1279], ["Mo", 0.8384, 0.008, 0.0676], ["S", 0.5031, 0.6731, 0.0069], ["S", 0.5033, 0.672, 0.1275], ["Mo", 0.6703, 0.1746, 0.0674], ["S", 0.3368, 0.8403, 0.0077], ["S", 0.3374, 0.8391, 0.128], ["Mo", 0.8356, 0.506, 0.0667], ["S", 0.5014, 0.1723, 0.0078], ["S", 0.5035, 0.1742, 0.1281], ["Mo", 0.0027, 0.8398, 0.0672], ["S", 0.6684, 0.5054, 0.0066], ["S", 0.6696, 0.5068, 0.1274], ["Mo", 0.0043, 0.3404, 0.0675], ["S", 0.6714, 0.0081, 0.0077], ["S", 0.6718, 0.0092, 0.1274], ["Ta", 0.781, 0.9734, 0.6312], ["O", 0.4522, 0.7416, 0.3974], ["O", 0.6353, 0.2094, 0.384], ["Ta", 0.5719, 0.4415, 0.6414], ["Ta", 0.5579, 0.4734, 0.4916], ["O", 0.4795, 0.7538, 0.7224], ["Ta", 0.6335, 0.7233, 0.3786], ["O", 0.5436, 0.8556, 0.2297], ["O", 0.0167, 0.6182, 0.5991], ["O", 0.4315, 0.9281, 0.8078], ["O", 0.614, 0.669, 0.7877], ["Ta", 0.1186, 0.5059, 0.6301], ["O", 0.4953, 0.6111, 0.3276], ["O", 0.3925, 0.351, 0.7968], ["O", 0.3633, 0.3566, 0.474], ["O", 0.8033, 0.3272, 0.5215], ["Ti", 0.519, 0.0651, 0.7499], ["O", 0.9728, 0.0886, 0.6323], ["Ti", 0.2636, 0.1701, 0.4325], ["O", 0.3106, 0.7822, 0.3061], ["O", 0.395, 0.2323, 0.38], ["O", 0.7434, 0.4224, 0.6405], ["O", 0.2783, 0.8807, 0.576], ["O", 0.55, 0.8327, 0.6175], ["Ta", 0.9919, 0.6421, 0.7417], ["O", 0.5881, 0.3807, 0.2981], ["O", 0.7277, 0.0554, 0.8506], ["Ta", 0.7234, 0.3254, 0.853], ["O", 0.8182, 0.5835, 0.7646], ["Ti", 0.5534, 0.02, 0.8686], ["O", 0.3538, 0.0507, 0.304], ["O", 0.6602, 0.0125, 0.754], ["Ti", 0.2516, 0.4094, 0.5266], ["O", 0.6533, 0.9007, 0.333], ["O", 0.6563, 0.4539, 0.844], ["O", 0.1211, 0.746, 0.7956], ["Ta", 0.1962, 0.8732, 0.2972], ["O", 0.1089, 0.1996, 0.4283], ["O", 0.1528, 0.8215, 0.2276], ["O", 0.5106, 0.8689, 0.9101], ["O", 0.4939, 0.7797, 0.516], ["O", 0.8668, 0.1766, 0.4439], ["O", 0.9264, 0.3653, 0.612], ["O", 0.1872, 0.5206, 0.3774], ["O", 0.8391, 0.9528, 0.785], ["O", 0.0399, 0.7816, 0.6917], ["Ta", 0.1794, 0.1999, 0.6391], ["Ta", 0.0214, 0.1191, 0.3022], ["O", 0.6257, 0.3596, 0.4624], ["O", 0.6471, 0.2032, 0.9085], ["O", 0.7535, 0.8607, 0.6883], ["O", 0.6799, 0.6749, 0.5154], ["Ti", 0.909, 0.0384, 0.4406], ["Ta", 0.0462, 0.3525, 0.4121], ["O", 0.1402, 0.4199, 0.4756], ["O", 0.3245, 0.1107, 0.4914], ["O", 0.0116, 0.2554, 0.3442], ["O", 0.3496, 0.9903, 0.8849], ["Ta", 0.6684, 0.9965, 0.2752], ["Ti", 0.2595, 0.9355, 0.8163], ["O", 0.8607, 0.0668, 0.2577], ["O", 0.2533, 0.5103, 0.2745], ["Ta", 0.8824, 0.7996, 0.5204], ["O", 0.5738, 0.4554, 0.7132], ["Ta", 0.5202, 0.8724, 0.4558], ["O", 0.3338, 0.072, 0.7647], ["O", 0.1625, 0.0287, 0.8327], ["O", 0.433, 0.9708, 0.6896], ["O", 0.9539, 0.8128, 0.5902], ["O", 0.627, 0.4296, 0.5613], ["O", 0.184, 0.1767, 0.7136], ["O", 0.8756, 0.3187, 0.8215], ["O", 0.1548, 0.9875, 0.408], ["O", 0.8842, 0.7885, 0.4402], ["O", 0.228, 0.6964, 0.6588], ["O", 0.1786, 0.2577, 0.5658], ["Ti", 0.5906, 0.4987, 0.784], ["O", 0.1738, 0.2353, 0.2674], ["Ta", 0.811, 0.2861, 0.6791], ["O", 0.7625, 0.873, 0.5682], ["O", 0.3348, 0.8561, 0.4552], ["O", 0.4447, 0.5248, 0.5435], ["Ta", 0.8309, 0.4693, 0.5682], ["Ti", 0.6674, 0.8389, 0.7518], ["O", 0.1795, 0.0225, 0.6292], ["Ta", 0.3285, 0.6298, 0.3312], ["Ta", 0.8694, 0.1371, 0.7943], ["O", 0.0692, 0.9565, 0.3034], ["O", 0.0675, 0.206, 0.8049], ["Ti", 0.4213, 0.8104, 0.67], ["Ta", 0.9775, 0.8438, 0.3766], ["O", 0.8639, 0.6057, 0.5193], ["Ti", 0.5701, 0.7123, 0.5692], ["O", 0.6051, 0.067, 0.4714], ["O", 0.5983, 0.6161, 0.6252], ["O", 0.0785, 0.8365, 0.5024], ["O", 0.9051, 0.5321, 0.8838], ["Ta", 0.2644, 0.9252, 0.5062], ["O", 0.6175, 0.1298, 0.2869], ["Ta", 0.5168, 0.2103, 0.3333], ["O", 0.0677, 0.7468, 0.3478], ["O", 0.7313, 0.1139, 0.6388], ["O", 0.9796, 0.4862, 0.704], ["Ta", 0.2267, 0.1838, 0.7843], ["O", 0.648, 0.237, 0.715], ["O", 0.589, 0.5794, 0.4265], ["O", 0.7882, 0.7329, 0.344], ["O", 0.1656, 0.3769, 0.6572], ["O", 0.8966, 0.2201, 0.7253], ["O", 0.9533, 0.9956, 0.5018], ["O", 0.934, 0.9984, 0.3707], ["O", 0.2154, 0.5302, 0.5695], ["Ta", 0.7316, 0.2641, 0.452], ["O", 0.7011, 0.8857, 0.433], ["Ta", 0.1129, 0.8264, 0.6221], ["O", 0.5878, 0.189, 0.8118], ["O", 0.3863, 0.3033, 0.6328], ["O", 0.9041, 0.4027, 0.4175], ["H", 0.4516, 0.8283, 0.2164], ["H", 0.5684, 0.4566, 0.302], ["H", 0.1156, 0.8593, 0.2023], ["H", 0.2282, 0.4115, 0.2676], ["H", 0.8842, 0.6051, 0.8747], ["H", 0.3219, 0.0429, 0.9069], ["H", 0.9967, 0.5595, 0.8697], ["H", 0.5789, 0.8388, 0.9116]]}, "structure_after_r2scan": {"lattice_angstrom": [[11.0, 0.0, 0.0], [-5.5, 9.526, 0.0], [0.0, 0.0, 25.754]], "sites_fractional": [["Mo", 0.1805, 0.6594, 0.0715], ["S", 0.848, 0.3262, 0.0099], ["S", 0.8473, 0.327, 0.1315], ["Mo", 0.3478, 0.993, 0.072], ["S", 0.0149, 0.6599, 0.0101], ["S", 0.0114, 0.6569, 0.1309], ["Mo", 0.1811, 0.1609, 0.0714], ["S", 0.8479, 0.8269, 0.0104], ["S", 0.8475, 0.8259, 0.1319], ["Mo", 0.3477, 0.4935, 0.0711], ["S", 0.0149, 0.1603, 0.0105], ["S", 0.015, 0.1611, 0.1321], ["Mo", 0.515, 0.8272, 0.0715], ["S", 0.1809, 0.4937, 0.0106], ["S", 0.1809, 0.4927, 0.132], ["Mo", 0.5136, 0.3262, 0.0711], ["S", 0.1817, 0.9935, 0.011], ["S", 0.18, 0.9934, 0.1317], ["Mo", 0.6809, 0.6598, 0.0709], ["S", 0.3472, 0.3266, 0.0104], ["S", 0.348, 0.3276, 0.132], ["Mo", 0.8492, 0.9941, 0.0714], ["S", 0.5144, 0.661, 0.0104], ["S", 0.5146, 0.6594, 0.1316], ["Mo", 0.6812, 0.1607, 0.0707], ["S", 0.3472, 0.8265, 0.0114], ["S", 0.3476, 0.8257, 0.1325], ["Mo", 0.8468, 0.4924, 0.0703], ["S", 0.5122, 0.1583, 0.0108], ["S", 0.5151, 0.1608, 0.1321], ["Mo", 0.0137, 0.8257, 0.071], ["S", 0.6797, 0.4924, 0.0099], ["S", 0.6809, 0.493, 0.1313], ["Mo", 0.0143, 0.3267, 0.0711], ["S", 0.6826, 0.9938, 0.011], ["S", 0.6834, 0.9963, 0.1314], ["Ta", 0.7701, 0.9753, 0.6316], ["O", 0.4511, 0.7382, 0.3961], ["O", 0.6282, 0.2107, 0.3834], ["Ta", 0.5663, 0.4441, 0.6407], ["Ta", 0.5559, 0.4747, 0.4924], ["O", 0.4757, 0.7626, 0.7266], ["Ta", 0.6358, 0.7248, 0.3796], ["O", 0.5453, 0.8498, 0.2334], ["O", 0.02, 0.622, 0.5934], ["O", 0.4368, 0.945, 0.8088], ["O", 0.5987, 0.6717, 0.7889], ["Ta", 0.1129, 0.5049, 0.6292], ["O", 0.5034, 0.6109, 0.3276], ["O", 0.3676, 0.3523, 0.7957], ["O", 0.3606, 0.3641, 0.4709], ["O", 0.8009, 0.334, 0.5196], ["Ti", 0.5145, 0.0753, 0.7477], ["O", 0.962, 0.0882, 0.63], ["Ti", 0.2673, 0.183, 0.4355], ["O", 0.3034, 0.768, 0.3059], ["O", 0.3814, 0.2194, 0.3785], ["O", 0.7409, 0.4291, 0.6387], ["O", 0.2797, 0.8876, 0.5639], ["O", 0.5356, 0.8275, 0.6188], ["Ta", 0.0268, 0.6702, 0.7283], ["O", 0.5722, 0.3751, 0.2967], ["O", 0.7237, 0.071, 0.8517], ["Ta", 0.7309, 0.3471, 0.8473], ["O", 0.8627, 0.6366, 0.7493], ["Ti", 0.5529, 0.0459, 0.8692], ["O", 0.3535, 0.0371, 0.3045], ["O", 0.6604, 0.0216, 0.7544], ["Ti", 0.2456, 0.4169, 0.5253], ["O", 0.6613, 0.9031, 0.3343], ["O", 0.662, 0.4724, 0.8314], ["O", 0.1405, 0.7613, 0.7883], ["Ta", 0.193, 0.8621, 0.3004], ["O", 0.1081, 0.2017, 0.43], ["O", 0.1283, 0.8043, 0.2329], ["O", 0.5102, 0.8993, 0.9133], ["O", 0.4783, 0.7739, 0.5142], ["O", 0.8622, 0.1772, 0.4448], ["O", 0.9193, 0.3659, 0.6088], ["O", 0.1899, 0.5081, 0.375], ["O", 0.8306, 0.9558, 0.7892], ["O", 0.0846, 0.811, 0.677], ["Ta", 0.1694, 0.2002, 0.635], ["Ta", 0.0203, 0.1127, 0.3052], ["O", 0.6186, 0.3571, 0.4621], ["O", 0.6547, 0.2376, 0.9054], ["O", 0.7479, 0.867, 0.6896], ["O", 0.6641, 0.675, 0.5162], ["Ti", 0.9004, 0.0358, 0.4439], ["Ta", 0.0397, 0.3501, 0.4116], ["O", 0.1326, 0.4268, 0.4743], ["O", 0.3402, 0.1284, 0.4934], ["O", 0.0001, 0.2454, 0.345], ["O", 0.3511, 0.0167, 0.8827], ["Ta", 0.6733, 0.9969, 0.2759], ["Ti", 0.2613, 0.9446, 0.8137], ["O", 0.8654, 0.0619, 0.2582], ["O", 0.2617, 0.5023, 0.273], ["Ta", 0.863, 0.8034, 0.5261], ["O", 0.5722, 0.4608, 0.7135], ["Ta", 0.5096, 0.8704, 0.4546], ["O", 0.3357, 0.0795, 0.7625], ["O", 0.1519, 0.029, 0.8275], ["O", 0.4278, 0.9732, 0.6892], ["O", 0.9106, 0.7936, 0.5968], ["O", 0.6192, 0.4294, 0.5611], ["O", 0.1684, 0.1587, 0.7084], ["O", 0.8789, 0.3279, 0.8188], ["O", 0.1558, 0.9759, 0.4275], ["O", 0.886, 0.796, 0.4463], ["O", 0.2264, 0.6723, 0.6685], ["O", 0.1707, 0.2625, 0.5621], ["Ti", 0.556, 0.4952, 0.7822], ["O", 0.1765, 0.2286, 0.2725], ["Ta", 0.8074, 0.293, 0.6764], ["O", 0.7417, 0.8746, 0.5674], ["O", 0.3284, 0.8593, 0.4499], ["O", 0.437, 0.5183, 0.5439], ["Ta", 0.8285, 0.4755, 0.567], ["Ti", 0.6649, 0.8443, 0.7539], ["O", 0.1691, 0.0333, 0.6111], ["Ta", 0.3313, 0.6216, 0.3298], ["Ta", 0.854, 0.1406, 0.7923], ["O", 0.0766, 0.9564, 0.312], ["O", 0.0566, 0.2078, 0.7995], ["Ti", 0.4138, 0.8087, 0.673], ["Ta", 0.9794, 0.8429, 0.3828], ["O", 0.8487, 0.6084, 0.518], ["Ti", 0.5517, 0.7094, 0.5694], ["O", 0.6011, 0.0661, 0.4699], ["O", 0.5895, 0.6168, 0.625], ["O", 0.065, 0.8496, 0.5219], ["O", 0.9159, 0.5619, 0.8685], ["Ta", 0.2497, 0.9361, 0.4951], ["O", 0.6195, 0.1285, 0.2874], ["Ta", 0.5108, 0.206, 0.3317], ["O", 0.0767, 0.7504, 0.3566], ["O", 0.7218, 0.1156, 0.6375], ["O", 0.9761, 0.4877, 0.6974], ["Ta", 0.2072, 0.1799, 0.7801], ["O", 0.6418, 0.2423, 0.7116], ["O", 0.5933, 0.5813, 0.4269], ["O", 0.7969, 0.7344, 0.3488], ["O", 0.1532, 0.3702, 0.6546], ["O", 0.8891, 0.2242, 0.7227], ["O", 0.9403, 0.0014, 0.5067], ["O", 0.9429, 0.9993, 0.3757], ["O", 0.2217, 0.5402, 0.5698], ["Ta", 0.7262, 0.2639, 0.4515], ["O", 0.6967, 0.8853, 0.4341], ["Ta", 0.1047, 0.8394, 0.6036], ["O", 0.5929, 0.2049, 0.8085], ["O", 0.379, 0.3082, 0.6338], ["O", 0.8973, 0.4001, 0.4149], ["H", 0.4663, 0.8346, 0.2122], ["H", 0.5459, 0.4468, 0.2999], ["H", 0.1229, 0.8628, 0.2058], ["H", 0.2325, 0.4017, 0.2675], ["H", 0.897, 0.6319, 0.8539], ["H", 0.3189, 0.0666, 0.9042], ["H", 0.0058, 0.5818, 0.8548], ["H", 0.5776, 0.8676, 0.9137]]}, "definitions": "The barrier for holes is the channel's valence edge less the insulator's, and that for electrons is the insulator's conduction edge less the channel's. By our own rule, the glass's valence edge passes over one filled level for every 20 anions, which in oxides usually puts it 0.2 to 0.7 eV under the highest, and with nitrogen can put it further. Its conduction edge passes over up to as many empty levels that are spread over fewer than ten atoms.", "run_times": ["r²SCAN and HSE06 on the channel in our DFT code, 2 runs (3 to 12 atoms): 8 to 30 s each on 16 vCPUs (AMD EPYC, Intel Xeon).", "melt, quench and vibrations of the glass with PET-MAD, 6 runs (97 atoms): 1,392 to 2,177 s each on 4 vCPUs (AMD EPYC).", "r²SCAN relaxation of the glass in our DFT code, 6 runs (97 atoms): 193 to 1,051 s each on 16 vCPUs (AMD EPYC, Intel Xeon).", "levels of the glass in our DFT code, once with HSE06 and twice with dielectric-dependent PBE0, 6 runs (97 atoms): 262 to 552 s each on 16 vCPUs (AMD EPYC, Intel Xeon).", "melt and quench of the film with PET-MAD, 16 runs (126 atoms): 960 to 2,723 s each on 4 vCPUs (AMD EPYC, Intel Xeon).", "relaxation of the sheet on the film with PET-MAD and D3, 16 runs (162 atoms): 347 to 624 s each on 4 vCPUs (AMD EPYC).", "r²SCAN+rVV10 relaxation of the stack in our DFT code, 16 runs (162 atoms): 69 to 230 s each on 16 vCPUs (AMD EPYC, Intel Xeon)."]}